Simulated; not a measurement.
{"formula": "CaCoF5", "space_group": "C2/c", "property": "infrared spectrum", "method": {"name": "r²SCAN+U (U = 2.3 eV on Co), from the harmonic vibrations at Γ and the Born charges, with those charges from Berry phases, and with the electronic permittivity in HSE06", "program": "dft", "known_error": "In our tests of r²SCAN on 200 measured infrared and Raman lines of 41 crystals, half of the frequencies were within 1.6% and nine in ten within 7%, soft ones worst, but no intensity was compared with a measurement; none of those tests was on a magnet."}, "notes": ["In our tests HSE06's electronic permittivity was 5% below the measured one in MnO, and 7 to 25% below PBEsol+U's in four oxides.", "By symmetry, the optical modes are 8Ag + 10Bg, seen in Raman spectra alone; and 10Au + 11Bu, seen in infrared spectra alone.", "Only a few kinds of bond are examined in naming a mode's motion, so it may also stretch others.", "The magnetic order has less symmetry than the atoms, and the modes are averaged over its domains, so any splitting that it causes is left out.", "The lines are at their harmonic, transverse frequencies. Stability away from Γ wasn't calculated. Intensities are areas, averaged over directions and for a mole of the formula as it's written. A relative one has the largest as 100, and is null where symmetry forbids the line. Brackets give the direction of the field that is absorbed. Only the main shares of the kinetic energy are given.", "The remaining notes are on the crystal's structure and ground state.", "In our tests on five chlorides and bromides, the gap in r²SCAN with a U was up to 1.5 eV too narrow. We have tested no fluoride, whose gap may be several eV too narrow.", "r²SCAN+U can choose the wrong magnetic order, or give one to a crystal that really has none."], "structure": {"cell": {"a": 8.965, "b": 6.466, "c": 7.583, "beta": 115.08}, "sites": [["Ca", "4e", 0, 0.4538, 0.25], ["Co", "4a", 0, 0, 0], ["F", "4e", 0, 0.0823, 0.25], ["F", "8f", 0.0125, 0.2984, 0.9704], ["F", "8f", 0.2244, 0.0206, 0.6161]], "relaxed_in": "r²SCAN+U (U = 2.3 eV on Co)", "starting_structure": "a calculated one from the Materials Project"}, "values": {"infrared_active_lines": 21, "strongest_line_cm-1": 567, "its_intensity_km_per_mol": 680, "total_intensity_km_per_mol": 2360, "highest_polar_longitudinal_frequency_cm-1": 700, "lines": [{"frequency_cm-1": 33, "symmetry": "Bg", "relative_intensity": null, "raman_active": true, "kinetic_energy": "F 100%"}, {"frequency_cm-1": 41, "symmetry": "Bg", "relative_intensity": null, "raman_active": true, "kinetic_energy": "F 100%"}, {"frequency_cm-1": 66, "symmetry": "Ag", "relative_intensity": null, "raman_active": true, "kinetic_energy": "F 100%"}, {"frequency_cm-1": 109, "symmetry": "Bu (⊥ b)", "relative_intensity": 0, "raman_active": false, "kinetic_energy": "F 80%, Co 18%"}, {"frequency_cm-1": 126, "symmetry": "Au (∥ b)", "relative_intensity": 2, "raman_active": false, "kinetic_energy": "F 89%"}, {"frequency_cm-1": 132, "symmetry": "Bu (⊥ b)", "relative_intensity": 10, "raman_active": false, "kinetic_energy": "F 70%, Ca 29%"}, {"frequency_cm-1": 159, "symmetry": "Ag", "relative_intensity": null, "raman_active": true, "kinetic_energy": "F 99%"}, {"frequency_cm-1": 164, "symmetry": "Au (∥ b)", "relative_intensity": 0, "raman_active": false, "kinetic_energy": "F 77%, Co 23%"}, {"frequency_cm-1": 166, "symmetry": "Au (∥ b)", "relative_intensity": 18, "raman_active": false, "kinetic_energy": "F 80%, Ca 16%"}, {"frequency_cm-1": 180, "symmetry": "Bu (⊥ b)", "relative_intensity": 0, "raman_active": false, "kinetic_energy": "F 95%"}, {"frequency_cm-1": 188, "symmetry": "Ag", "relative_intensity": null, "raman_active": true, "kinetic_energy": "Ca 63%, F 37%"}, {"frequency_cm-1": 194, "symmetry": "Bu (⊥ b)", "relative_intensity": 2, "raman_active": false, "kinetic_energy": "Co 49%, F 26%, Ca 25%"}, {"frequency_cm-1": 203, "symmetry": "Ag", "relative_intensity": null, "raman_active": true, "kinetic_energy": "F 79%, Ca 21%"}, {"frequency_cm-1": 224, "symmetry": "Bu (⊥ b)", "relative_intensity": 35, "raman_active": false, "kinetic_energy": "F 59%, Ca 36%"}, {"frequency_cm-1": 228, "symmetry": "Bg", "relative_intensity": null, "raman_active": true, "kinetic_energy": "Ca 88%"}, {"frequency_cm-1": 233, "symmetry": "Ag", "relative_intensity": null, "raman_active": true, "kinetic_energy": "F 94%"}, {"frequency_cm-1": 235, "symmetry": "Bg", "relative_intensity": null, "raman_active": true, "kinetic_energy": "F 82%, Ca 18%"}, {"frequency_cm-1": 238, "symmetry": "Bu (⊥ b)", "relative_intensity": 5, "raman_active": false, "kinetic_energy": "F 61%, Co 31%"}, {"frequency_cm-1": 241, "symmetry": "Bg", "relative_intensity": null, "raman_active": true, "kinetic_energy": "F 99%"}, {"frequency_cm-1": 246, "symmetry": "Au (∥ b)", "relative_intensity": 0, "raman_active": false, "kinetic_energy": "F 61%, Co 39%"}, {"frequency_cm-1": 251, "symmetry": "Au (∥ b)", "relative_intensity": 2, "raman_active": false, "kinetic_energy": "F 69%, Co 30%"}, {"frequency_cm-1": 262, "symmetry": "Bg", "relative_intensity": null, "raman_active": true, "kinetic_energy": "F 87%"}, {"frequency_cm-1": 269, "symmetry": "Au (∥ b)", "relative_intensity": 18, "raman_active": false, "kinetic_energy": "Ca 49%, F 45%"}, {"frequency_cm-1": 279, "symmetry": "Bg", "relative_intensity": null, "raman_active": true, "kinetic_energy": "Ca 75%, F 25%"}, {"frequency_cm-1": 292, "symmetry": "Bu (⊥ b)", "relative_intensity": 40, "raman_active": false, "kinetic_energy": "F 55%, Co 30%, Ca 15%"}, {"frequency_cm-1": 298, "symmetry": "Au (∥ b)", "relative_intensity": 0, "raman_active": false, "kinetic_energy": "F 52%, Co 43%"}, {"frequency_cm-1": 306, "symmetry": "Bu (⊥ b)", "relative_intensity": 5, "raman_active": false, "kinetic_energy": "Ca 41%, Co 34%, F 25%"}, {"frequency_cm-1": 309, "symmetry": "Ag", "relative_intensity": null, "raman_active": true, "kinetic_energy": "F 92%"}, {"frequency_cm-1": 391, "symmetry": "Au (∥ b)", "relative_intensity": 10, "raman_active": false, "kinetic_energy": "Co 65%, F 30%", "motion": "stretches Co–F"}, {"frequency_cm-1": 426, "symmetry": "Bg", "relative_intensity": null, "raman_active": true, "kinetic_energy": "F 100%", "motion": "stretches Co–F"}, {"frequency_cm-1": 429, "symmetry": "Ag", "relative_intensity": null, "raman_active": true, "kinetic_energy": "F 99%", "motion": "stretches Co–F"}, {"frequency_cm-1": 431, "symmetry": "Bu (⊥ b)", "relative_intensity": 18, "raman_active": false, "kinetic_energy": "F 72%, Co 26%", "motion": "stretches Co–F"}, {"frequency_cm-1": 442, "symmetry": "Au (∥ b)", "relative_intensity": 49, "raman_active": false, "kinetic_energy": "F 78%, Co 22%", "motion": "stretches Co–F"}, {"frequency_cm-1": 452, "symmetry": "Bg", "relative_intensity": null, "raman_active": true, "kinetic_energy": "F 99%", "motion": "stretches Co–F"}, {"frequency_cm-1": 494, "symmetry": "Bu (⊥ b)", "relative_intensity": 26, "raman_active": false, "kinetic_energy": "F 89%", "motion": "stretches Co–F"}, {"frequency_cm-1": 567, "symmetry": "Bu (⊥ b)", "relative_intensity": 100, "raman_active": false, "kinetic_energy": "F 69%, Co 31%", "motion": "stretches Co–F"}, {"frequency_cm-1": 576, "symmetry": "Ag", "relative_intensity": null, "raman_active": true, "kinetic_energy": "F 100%", "motion": "stretches Co–F"}, {"frequency_cm-1": 595, "symmetry": "Au (∥ b)", "relative_intensity": 2, "raman_active": false, "kinetic_energy": "F 71%, Co 29%", "motion": "stretches Co–F"}, {"frequency_cm-1": 602, "symmetry": "Bg", "relative_intensity": null, "raman_active": true, "kinetic_energy": "F 97%", "motion": "stretches Co–F"}]}, "ground_state": {"method": "r²SCAN+U", "program": "dft", "energy_above_hull_meV_per_atom": 0, "magnetic_order": "antiferromagnetic"}, "notes_on_the_results": {"notes": ["The Born charges, as means over directions and each element's atoms, are 2.58 for Ca, 3.24 for Co and −1.16 for F. A line's dipole needn't follow from the mean Born charges, since their principal values run from −2.23 to −0.53 for F."]}, "run_times": {"this_property": ["r²SCAN+U finite-difference Γ-point phonons with their ground state (28 atoms, 48 k-points, spin-polarised): 3.6 h on 16 vCPUs (Intel Xeon).", "r²SCAN+U single point with Berry-phase polarisation, 43 runs (28 atoms, 72 k-points, spin-polarised): 11 s to 1.9 min each on 16 vCPUs, summing to 47 min.", "HSE06 single point (28 atoms, 18 k-points, spin-polarised): 6.6 min on 16 vCPUs (AMD EPYC).", "HSE06 DFPT permittivity and Born charges with their ground state (28 atoms, 18 k-points, further k-points of its own for the field's response, spin-polarised): 12 min on 32 vCPUs (Intel Xeon).", "Together these used 79 vCPU-hours."]}}